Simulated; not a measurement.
{"fragment": "SiI3", "formula": "SiI3", "covered_by": "O*, 9 in the cell, or 7.7 a nm²", "face": "CoSi(100)", "about": "Part of a network of reactions for the thermal atomic layer deposition of CoSi on itself. The slab was cut from the crystal at rev-vdW-DF2's lattice (a = 4.419 Å), and is 7.5 Å thick, with its lowest 50% of atoms held and Co and Si outermost. In rev-vdW-DF2 it had the lowest surface energy, by only 1 to 3%, of 29 endings of 6 low-index faces that aren't polar, each in its smallest cell, at chemical potentials midway between those of the film's equilibria with its two neighbouring solids. In rev-vdW-DF2's tests of this slab with Cl, CO and an adatom, a finer k-mesh than the energies' moved an energy of adsorption by up to 0.008 eV (0.5%), a wider cell (where the site was the same) by 0.005 eV (0.3%), and more held layers by 0.01 eV (0.7%), where the percentages are of those energies' mean size. The clean slab has no moment in rev-vdW-DF2, but r²SCAN+rVV10 has a magnetic state that is 20 meV an atom lower, which isn't used.", "method": "Plane-wave PAW DFT in our DFT code. rev-vdW-DF2 made the structures and vibrations, from starts that learned potentials proposed, and r²SCAN+rVV10, optB88-vdW and RPBE are single points on those structures. optB88-vdW is close kin to rev-vdW-DF2, so their agreement shows little. RPBE has no dispersion, so it binds large fragments too weakly, to the slab and to each other. A star marks what is adsorbed. Energies are electronic, with no zero-point energy unless they say so. PET-MAD ran with D3 dispersion. The slab is Co48Si48, with its lowest 48 atoms held, in a cell of 1.17 nm² by 25 Å, with a dipole correction. Its k-mesh is 2×2 shifted for structures and 3×3 for energies, which are extrapolated from a Gaussian smearing of 0.2 eV. Each energy had a search for lower electronic states. rev-vdW-DF2's also tested for a magnet, and the other methods have spin only where it found one. In a bond or a structure the slab's atoms are marked (s) and the layer's (l), and z is from the slab's highest atom under the layer alone. Atoms count as bonded within 1.22 times the sum of their covalent radii plus 0.1 Å, and hollows of different stacking aren't told apart. Wavenumbers are with the slab held still, so by the reduced mass the stretch of a bond to one of its atoms is too low, by up to about half where that atom is much the lighter. The layer is held still too, so the stretch of a heavy atom's bond to one of its light atoms can be several times too low. The layer's copies are spectators, and whatever the equation names is added to them. Every structure has that same count, which stay whole on the slab but are arranged anew, and its energy is taken against the layer alone, as its own search arranged it, which needn't be the lowest way. What is added can squeeze the spectators into the rest of a small cell, which can cost more than on a wide face at this coverage. Only a metal atom that is added, bare or in a complex, may bond to spectators, and not if one of its ligands is their like. Any other bond to one counts as another species, and so as another step. Whether such a layer would form, or last at a process's temperature, isn't tested here.", "the_layer_alone_in_rev-vdW-DF2": {"copies_by_their_bonds": {"O to 1 Co and 2 Si": 6, "O to 2 Co and 1 Si": 2, "O to 1 Co and 1 Si": 1}}, "known_errors": ["Against 9 binding energies of H, O and small molecules on Ru, Rh and Ir, derived from measurements, the mean absolute error was 0.33 eV (29% of the mean size) in rev-vdW-DF2, 0.49 (43%) in r²SCAN+rVV10, 0.33 (29%) in optB88-vdW and 0.29 (25%) in RPBE. In rev-vdW-DF2, all of them were too strong. RPBE's error is mostly that of NH₃ and two alkanes, which it binds too weakly or not at all. In rev-vdW-DF2, 7 differences between them of over 0.2 eV (0.61 on average) were 25% off, and 100% had the right sign. So rev-vdW-DF2 missed our pass mark (0.2 eV and 25%, with differences under 50% off and 85% right in sign). Trends between faces are barely tested. No measured case had a halogen, a precursor or a large ligand, or was on Mo or a compound.", "That check is of clean faces. Among spectators only two values were checked, water's binding among O on Ru and CO's barrier to burning among O on Rh (with 0.44 of a layer, against the measured 0.5), and the mean absolute error was 0.18 eV (20% of the mean size) in rev-vdW-DF2, 0.33 (37%) in r²SCAN+rVV10, 0.18 (21%) in optB88-vdW and 0.27 (30%) in RPBE. These are too few for a pass.", "A lower arrangement may exist. A fragment that is no step's reactant has seldom had such a start.", "Of 161 random states and tops on covered faces, a search twice as long from another seed found one lower by over 0.1 eV for 29 (18%), by 1.12 eV at most, and only a higher one for 25. It found one for 1 of the 2 that had none.", "In 14 random cases with no spin in the narrower cells, VASP's r²SCAN+rVV10 gave the saddles' heights over their two ends within 0.008 eV of this program's on average (1.0% of their mean size), and 0.04 eV at worst."], "search": "The learned potential PET-MAD relaxed 56 starts, and then 48 changes to the lowest. Some were set aside, as it bonded to a spectator (8 starts); it broke up (6 starts). Another learned potential relaxed the lowest again. DFT relaxed 5 of the proposed structures. The given state is from one that was taken from the path of a step.", "reaction": "3 HI(g) + SiH4(g) → SiI3* + 3.5 H2(g)", "its_energy_eV": {"covered": {"rev-vdW-DF2": -4.22, "r²SCAN+rVV10": -4.55, "optB88-vdW": -4.13, "RPBE": -2.65, "range": "1.90 eV, 49% of their mean size (0.42 eV without RPBE)", "signs": "agree"}, "clean": {"rev-vdW-DF2": -4.68, "r²SCAN+rVV10": -4.84, "optB88-vdW": -4.7, "RPBE": -3.17}}, "rise_from_the_clean_face_eV": {"rev-vdW-DF2": 0.46, "r²SCAN+rVV10": 0.28, "optB88-vdW": 0.57, "RPBE": 0.51, "range": "0.29 eV, 64% of their mean size (0.29 eV without RPBE)", "signs": "agree"}, "in_rev-vdW-DF2": {"bonded": "I to 1 Co and 1 Si; Si to 1 Co and 1 Si; I to 1 Co", "bonded_on_the_clean_face": "I to 1 Co (×2); Si to 1 Co", "bonds_to_the_slab_Å": {"I1–Co(s)": [2.64], "I1–Si(s)": [2.96], "Si2–Co(s)": [2.14], "Si2–Si(s)": [2.81], "I4–Co(s)": [2.65]}, "own_bonds_Å": {"I1–Si2": 2.89, "Si2–I3": 2.48, "Si2–I4": 2.58}, "bader_charge_e": 0.12, "bader_charges_e": {"I1": -0.23, "Si2": 1.02, "I3": -0.41, "I4": -0.26}, "work_function_eV": {"the_layer_alone": 5.21, "with_it": 5.03}, "moment_of_the_cell_μB": {"the_layer_alone": 0.25, "with_it": 0.97}, "wavenumbers_cm-1": "28 33 38 51 74 84 91 105 109 187 307 421", "to_the_nearest_spectators_Å": ["I4–O(l) 3.24", "Si2–O(l) 3.54", "I4–O(l) 3.55"], "structure_Å": "I1 0.00 0.00 2.30; Si2 1.94 -2.11 1.91; I3 3.21 -1.84 4.02; I4 0.37 -4.11 2.39; Si(s) 0.68 -1.07 -0.37; Co(s) -0.19 1.04 -0.12; Co(s) 2.68 -2.00 -0.10; Co(s) -0.12 -4.94 -0.08; O(l) -0.46 -6.77 0.73; O(l) 3.40 0.84 0.63; O(l) 3.34 -5.17 0.76"}, "doubts": ["Some of these results are doubtful; see the notes after them."], "notes_on_the_results": {"doubts": ["SiI3*, with the layer, moves an atom of the slab by about 1.45 Å, so it doesn't simply lie on the face as that was cut.", "SiI3* has a moment, but r²SCAN+rVV10 would make the whole slab a magnet. So that method ran without spin, and its energy includes rev-vdW-DF2's change with spin, of -0.02 eV.", "In rev-vdW-DF2 2 of 4 starts of SiI3* on the clean face didn't stay as they were. The lowest of those became SiI2* + I*, 0.30 eV below the given state, which may be short-lived.", "The layer alone has a moment, but r²SCAN+rVV10 would make the whole slab a magnet. So that method ran without spin, and its energy includes rev-vdW-DF2's change with spin, of -0.02 eV."]}, "run_times": ["a search for a fragment's layers with the learned potential PET-MAD (124 atoms): 7,190 s on 16 vCPUs (AMD EPYC).", "anneals by molecular dynamics, and relaxations with a learned potential, and not DFT (105 atoms): 126 s on one shared H100.", "relaxations with a learned potential, and not DFT, 2 runs (105 to 109 atoms): 1 to 2 s each on one shared H100.", "rev-vdW-DF2 relaxation of a slab in our DFT code, 10 runs (105 to 109 atoms): 70 to 515 s each on 16 vCPUs (AMD EPYC, Intel Xeon).", "rev-vdW-DF2 single point on a slab in our DFT code, with a search for lower electronic states, 9 runs (105 to 109 atoms): 32 to 1,851 s each on 16 vCPUs (AMD EPYC, Intel Xeon).", "a search for a fragment's poses with the learned potential PET-MAD (100 atoms): 713 s on 16 vCPUs (AMD EPYC).", "a search for a fragment's poses among spectators with the learned potential PET-MAD (109 atoms): 734 s on 16 vCPUs (Intel Xeon).", "r²SCAN+rVV10 single point on a slab in our DFT code, with a search for lower electronic states, 3 runs (105 to 109 atoms): 160 to 291 s each on 16 vCPUs (AMD EPYC, Intel Xeon).", "optB88-vdW single point on a slab in our DFT code, with a search for lower electronic states, 3 runs (105 to 109 atoms): 583 to 4,168 s each on 32 vCPUs (AMD EPYC, Intel Xeon).", "RPBE single point on a slab in our DFT code, with a search for lower electronic states, 3 runs (105 to 109 atoms): 514 to 911 s each on 32 vCPUs (AMD EPYC, Intel Xeon).", "rev-vdW-DF2 force constants of an adsorbate by finite differences in our DFT code (109 atoms): 435 s on 16 vCPUs (AMD EPYC)."]}